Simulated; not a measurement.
{"formula": "ScRhGa", "space_group": "Pnma", "property": "electric field gradients and quadrupole couplings", "method": {"name": "r²SCAN", "program": "dft", "known_error": "In our tests on 74 crystals, 83 quadrupole couplings of various elements lay typically 10% from the measured ones, and within 25% four times in five, though small ones can be far off."}, "notes": ["The gradients are for atoms at rest. Vzz is the tensor's principal value of largest size. A coupling is the size of eQVzz/h, for the isotope's tabulated quadrupole moment Q (Stone, IAEA, INDC(NDS)-0833, 2021)."], "caution": "Some of these results are doubtful; see the notes after them.", "values": {"sites": {"Sc": {"Vzz_1e21_V_per_m2": -1.93, "asymmetry": 0.52, "isotope": "45Sc", "quadrupole_coupling_size_MHz": 10.3, "highest_NQR_line_MHz": 2.14}, "Rh": {"Vzz_1e21_V_per_m2": 3.6, "asymmetry": 0.5}, "Ga": {"Vzz_1e21_V_per_m2": 6.74, "asymmetry": 0.28, "Vzz_axis": "at 78° to its shortest bond (to Rh)", "isotope": "69Ga", "quadrupole_coupling_size_MHz": 27.8, "highest_NQR_line_MHz": 14.1}}}, "structure": {"cell": {"a": 6.642, "b": 4.336, "c": 7.056}, "sites": [["Sc", "4c", 0.0086, 0.25, 0.1957], ["Rh", "4c", 0.3365, 0.25, 0.9421], ["Ga", "4c", 0.21, 0.25, 0.6087]], "relaxed_in": "r²SCAN", "starting_structure": "a calculated one from the Alexandria database"}, "ground_state": {"method": "r²SCAN", "program": "dft", "energy_above_hull_meV_per_atom": 27, "magnetic_order": "none"}, "notes_on_the_results": {"notes": ["By Löwdin's projections, Ga's p orbital along the axis of Vzz holds 0.80 electrons, and the two across it 0.88 each on average. These counts move charge from anions to cations, so they compare only between sites with like neighbours, and to about 0.03 electron. In our tests an imbalance of under 0.2 electron followed the gradient poorly.", "At Sc and Rh, a coarser mesh of k-points may change the gradient by up to a quarter, or by 0.04 × 10²¹ V/m² where it is small.", "The remaining notes are on the crystal's structure and ground state.", "Another structure of this formula, one built by analogy with a form of YRhGa, in space group Pnma too but with its atoms arranged differently, lies 8 meV per atom below the crystal."]}, "run_times": {"this_property": ["r²SCAN single point with electric field gradients (12 atoms, 924 k-points): 25 s on 16 vCPUs (Intel Xeon).", "r²SCAN single point with electric field gradients (12 atoms, 400 k-points): 34 s on 4 vCPUs (Intel Xeon).", "r²SCAN single point (12 atoms, 400 k-points): 44 s on 4 vCPUs (Intel Xeon).", "Together these used 12 vCPU-minutes."]}}